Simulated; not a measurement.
{"formula": "In6S7", "space_group": "P2_1/m", "property": "Bader charges", "method": {"name": "r²SCAN, with Bader's analysis of the density", "program": "our DFT code", "known_error": "In our tests on over 100 crystals, our DFT code's and VASP's mean charges of an element differed by 0.01 e in the median, and by about 0.3 e at most, in perchlorates, where our DFT code's match a calculation with all the electrons."}, "notes": ["Sites are numbered by element in the order of the structure's list, and are given only where an element's atoms differ by 0.05 e or more.", "A Bader charge is not an oxidation state: in a salt it's usually smaller, and in an alloy it also counts how the atoms share the space.", "Our own script averages the atoms' charges, and gives any maximum of the density on a bond between two like atoms of a non-metal or metalloid to those atoms."], "caution": "The crystal's structure or ground state is in some doubt; see the notes after the results.", "structure": {"cell": {"a": 9.168, "b": 3.906, "c": 17.388, "beta": 101.98}, "sites": [["In", "2e", 0.0238, 0.25, 0.1035], ["In", "2e", 0.0711, 0.25, 0.6238], ["In", "2e", 0.327, 0.25, 0.969], ["In", "2e", 0.4718, 0.25, 0.7769], ["In", "2e", 0.6442, 0.25, 0.4531], ["In", "2e", 0.8172, 0.25, 0.6875], ["S", "2e", 0.1163, 0.25, 0.8485], ["S", "2e", 0.1671, 0.25, 0.4971], ["S", "2e", 0.2381, 0.25, 0.2285], ["S", "2e", 0.5371, 0.25, 0.0894], ["S", "2e", 0.5583, 0.25, 0.5898], ["S", "2e", 0.7511, 0.25, 0.324], ["S", "2e", 0.8314, 0.25, 0.9675]], "relaxed_in": "r²SCAN", "starting_structure": "a measured one from the Crystallography Open Database"}, "values": {"mean_charges_e": {"In": 1.17, "S": -1.0}, "charges_of_unlike_sites_e": {"In1": 1.44, "In2": 1.01, "In3": 1.42, "In4": 0.75, "In5": 1.44, "In6": 0.95, "S1": -0.95, "S2": -1.0, "S3": -0.97, "S4": -1.0, "S5": -1.01, "S6": -1.01, "S7": -1.05}, "mean_basin_volumes_Å3": {"In": 19.0, "S": 27.2}}, "ground_state": {"method": "r²SCAN", "program": "our DFT code", "energy_above_hull_meV_per_atom": 23, "magnetic_order": "none"}, "notes_on_the_results": {"notes": ["The remaining notes are on the crystal's structure and ground state.", "In r²SCAN, a gap as narrow as this crystal's is often half the real one, or less."]}, "run_times": {"this_property": ["Our DFT code, r²SCAN single point with Bader charges (26 atoms, 72 k-points): 22 s on 16 vCPUs (AMD EPYC)."]}}